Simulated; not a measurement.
{"formula": "LaPdP", "space_group": "P6_3/mmc", "property": "shifts of the vibrations at Γ with pressure", "method": {"name": "harmonic modes at Γ, from force constants by perturbation theory in r²SCAN, in cells with 2% less and more volume, with the shape and atoms relaxed", "program": "The DFT code, with our own scripts for the modes and their slopes", "known_error": "In our only test on a metal, Sb, the slope was nearly twice the measured one, while in 14 insulators without moments, half of 62 measured slopes, all under 10 cm⁻¹ per GPa, were met within 0.4."}, "notes": ["A Grüneisen parameter is −d ln ν/d ln V, and a slope is that times the frequency over the bulk modulus, both at zero pressure and 0 K.", "In our tests, two codes' Grüneisen parameters differed by up to 0.15 for lines above 170 cm⁻¹, and mostly by up to 0.4 for those from 90 to 150, and none under 90 was compared. For a line near 90 cm⁻¹ that pressure softens fast, they were −5.9 and −4.4.", "In our tests on 20 non-magnetic metals in r²SCAN, 1.5 times the k-points along each axis changed the highest line's Grüneisen parameter by 3% or less in 18, and by 10 and 14% in the other two.", "The k-points can move a metal's low modes far: in our tests a denser mesh raised one by half in one metal, and made a large imaginary one real in another."], "caution": "Some of these results are doubtful; see the notes after them.", "values": {"highest_mode_slope_cm-1_per_GPa": 5.7, "highest_mode_gruneisen_parameter": 2.26, "least_gruneisen_parameter_of_modes_from_50_cm-1": -1.3, "modes": [{"frequency_cm-1": 78, "symmetry": "A2u", "allowed_in": "infrared", "gruneisen_parameter": -1.3, "slope_cm-1_per_GPa": -0.9, "kinetic_energy_and_motion": "Pd 51%, P 38%"}, {"frequency_cm-1": 80, "symmetry": "E2u", "allowed_in": "neither Raman nor infrared", "gruneisen_parameter": 2.4, "slope_cm-1_per_GPa": 1.8, "kinetic_energy_and_motion": "La 100%"}, {"frequency_cm-1": 81, "symmetry": "B1g", "allowed_in": "neither Raman nor infrared", "gruneisen_parameter": 0.7, "slope_cm-1_per_GPa": 0.5, "kinetic_energy_and_motion": "Pd 91%"}, {"frequency_cm-1": 88, "symmetry": "E2g", "allowed_in": "Raman", "gruneisen_parameter": 2.6, "slope_cm-1_per_GPa": 2.1, "kinetic_energy_and_motion": "Pd 87%"}, {"frequency_cm-1": 109, "symmetry": "E1u", "allowed_in": "infrared", "gruneisen_parameter": 2.8, "slope_cm-1_per_GPa": 2.8, "kinetic_energy_and_motion": "Pd 49%, La 48%"}, {"frequency_cm-1": 145, "symmetry": "A2u", "allowed_in": "infrared", "gruneisen_parameter": 2.7, "slope_cm-1_per_GPa": 3.7, "kinetic_energy_and_motion": "P 51%, La 39%"}, {"frequency_cm-1": 163, "symmetry": "B2u", "allowed_in": "neither Raman nor infrared", "gruneisen_parameter": 1.8, "slope_cm-1_per_GPa": 2.7, "kinetic_energy_and_motion": "La 100%"}, {"frequency_cm-1": 190, "symmetry": "B1g", "allowed_in": "neither Raman nor infrared", "gruneisen_parameter": 1.17, "slope_cm-1_per_GPa": 2.1, "kinetic_energy_and_motion": "P 91%"}, {"frequency_cm-1": 261, "symmetry": "E1u", "allowed_in": "infrared", "gruneisen_parameter": 2.34, "slope_cm-1_per_GPa": 5.8, "kinetic_energy_and_motion": "P 86%; stretches Pd–P"}, {"frequency_cm-1": 268, "symmetry": "E2g", "allowed_in": "Raman", "gruneisen_parameter": 2.26, "slope_cm-1_per_GPa": 5.7, "kinetic_energy_and_motion": "P 87%; stretches Pd–P"}], "bulk_modulus_GPa": 107, "percent_change_of_axes_for_1_percent_of_volume": {"a": 0.25, "c": 0.5}}, "structure": {"cell": {"a": 4.277, "c": 8.005}, "sites": [["La", "2a", 0, 0, 0], ["Pd", "2c", "1/3", "2/3", 0.25], ["P", "2d", "1/3", "2/3", 0.75]], "relaxed_in": "r²SCAN", "starting_structure": "a calculated one from the Materials Project"}, "ground_state": {"method": "r²SCAN", "program": "dft", "energy_above_hull_meV_per_atom": 0, "magnetic_order": "none"}, "notes_on_the_results": {"notes": ["If it's really a metal, free electrons largely hide the infrared lines.", "A separate calculation of its harmonic spectrum, by frozen waves, found no imaginary mode at its own wavevectors."]}, "run_times": {"this_property": ["r²SCAN relaxation in a fixed cell, 5 runs (6 atoms, 864 k-points, 1 step): 4 to 8 s each on 16 vCPUs (AMD EPYC), summing to 32 s.", "r²SCAN DFPT Γ-point phonons with their ground state, 3 runs (6 atoms, 864 k-points): 2.3 min each on 16 vCPUs (AMD EPYC), summing to 7.0 min.", "Together these used 2.0 vCPU-hours."]}}